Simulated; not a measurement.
{"formula": "Co2Pd", "space_group": "I4/mmm", "property": "magnetic ground state among collinear orders", "method": {"name": "r²SCAN", "program": "dft", "known_error": "On metals of V to Ni other than oxides and halides in our tests, it told rightly whether a magnet has a net moment or is an antiferromagnet in 82 of 96, made strong magnets' net moments 14% too large on average, and gave moments to 13 of 22 that have no magnetic order. Its competing phases and elements may have used one too. Put on one zero, their energies agreed within 0.13 meV per atom in nine of ten, but about one magnetic run in fifty ended in another state."}, "notes": ["The moments are spins alone, and a site's is that within a sphere whose radius is about 0.4 of its atom's shortest bond.", "Moments that are too large can reverse the polarisation's sign, as they do in iron.", "r²SCAN puts the magnetic metals Cr, Fe and Co too low in energy beside many of their compounds, so one that has been made can seem unstable, most of all where that element is among its competing phases.", "In our tests r²SCAN made most magnetic metals' net moments too large, a few by over half. A weak moment can be several times too large, and even a large one may not be real."], "caution": "Some of these results are doubtful; see the notes after them.", "values": {"magnetic_order": "ferromagnetic", "kind_of_order_is_decided_in_this_method": true, "net_moment_μB_per_formula_unit": 4.19, "magnetisation_T": 1.32, "site_moments_μB": {"Co": 2.06, "Pd": 0.32}, "spin_polarisation_at_fermi_level_percent": -65, "list_of_orders": [{"order": "parallel spins", "energy_meV_per_magnetic_atom": 0}, {"order": "spins opposed in none of the Co–Co pairs at 2.44 Å and all at 3.79 Å", "energy_meV_per_magnetic_atom": 36}, {"order": "spins opposed in 1/4 of the Co–Co pairs at 2.44 Å and none at 3.79 Å", "energy_meV_per_magnetic_atom": 185}, {"order": "spins opposed in 1/4 of the Co–Co pairs at 2.44 Å and all at 3.79 Å", "energy_meV_per_magnetic_atom": 195}, {"order": "spins opposed in all of the Co–Co pairs at 2.44 Å and none at 3.79 Å", "energy_meV_per_magnetic_atom": 347}]}, "structure": {"cell": {"a": 2.617, "c": 10.802}, "sites": [["Co", "4e", 0, 0, 0.324], ["Pd", "2a", 0, 0, 0]], "relaxed_in": "r²SCAN", "starting_structure": "a calculated one from the Alexandria database"}, "ground_state": {"method": "r²SCAN", "program": "dft", "energy_above_hull_meV_per_atom": 64}, "notes_on_the_results": {"notes": ["By their coarse meshes of k-points, the list's energies can be several meV off.", "The polarisation is averaged over about 0.1 eV, and is negative since it favours the minority spin.", "Learned potentials relaxed some other structures of this formula and put them higher, and DFT didn't calculate them, so one may still be lower.", "This is the lowest state found from 12 collinear starts. The list's distances and energies, per Co, are from rougher runs with fewer k-points, on the structure relaxed from parallel spins. With the two compared states relaxed and with the full k-points, the best other state lies 32 meV per Co higher. The list leaves out further states, from +293 up."]}}